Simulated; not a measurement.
{"formula": "BaNiF4", "space_group": "Cmc2_1", "property": "the electronic and static permittivities, Born charges and optical vibrations at Γ", "method": {"name": "the dielectric response, starting from the crystal as relaxed in B3LYP", "program": "our DFT code", "as_run": ["Our DFT code calculated the response to a field and the vibrations at Γ by perturbation theory in B3LYP, for the relaxed crystal, in its magnetic order and averaged over that order's domains. The force constants come from a coarser k-mesh than usual, on which soft polar vibrations come out too soft."], "in_general": "Perturbation theory gives the electronic permittivity and, except in most magnets, the Born charges. Where it can't take the ground state's functional, another stands in. Harmonic vibrations give the ions' part. Against measurements, r²SCAN's electronic permittivity was typically 5% off (HSE06's 2%), at worst 31% high or 66% low, and the top frequency 3%. Across 120 crystals, r²SCAN's static permittivity was typically 4% off below 20, and 21% above. Our DFT code gives the electrons' response and force constants. A repeat uses VASP. Our own scripts take slopes where runs give only forces or Berry phases, impose symmetry and sum rules, find the modes, and apply Gonze and Lee's formulas."}, "notes": ["Our DFT code calculated the response to a field and the vibrations at Γ by perturbation theory in B3LYP, for the relaxed crystal, in its magnetic order and averaged over that order's domains. The force constants come from a coarser k-mesh than usual, on which soft polar vibrations come out too soft."], "caution": "Some of these results are doubtful; see the notes after them.", "structure": {"cell": {"a": 4.184, "b": 14.847, "c": 5.905}, "sites": [["Ba", "4a", 0, 0.1486, 0], ["Ni", "4a", 0, 0.4145, 0.0429], ["F", "4a", 0, 0.0807, 0.553], ["F", "4a", 0, 0.3029, 0.2332], ["F", "4a", 0, 0.3381, 0.7691], ["F", "4a", 0, 0.4723, 0.3606]], "relaxed_in": "B3LYP", "starting_structure": "a measured one from the Crystallography Open Database"}, "values": {"electronic_permittivity": null, "static_permittivity": null, "refractive_index": null, "birefringence": null, "lowest_optical_vibration_at_Γ_in_cm⁻¹": null, "highest_vibration_at_Γ_without_the_longitudinal_shift_in_cm⁻¹": null, "highest_vibration_at_Γ_with_the_longitudinal_shift_in_cm⁻¹": null}, "notes_on_the_results": {"notes": ["This tool's values are printed only as calculated, and are too unsure to count as results. It has a soft vibration that may be polar, which may need a finer k-mesh than is used for a cell of this size.", "Electronic permittivity ε∞, with the ions held: 2.44 along a, 2.29 along b and 2.38 along c, with a mean of 2.37. Well below the gap and above the vibrations, the mean gives a refractive index of 1.539, and the birefringence is 0.049.", "Born charges in e, as means over directions: Ba +2.62 (principal values +2.30, +2.75 and +2.81), Ni +2.14, F1 −1.19 (principal values −1.78, −1.02 and −0.75), F2 −1.22 (principal values −1.40, −1.17 and −1.09), F3 −1.21 (principal values −1.48, −1.20 and −0.94), F4 −1.15 (principal values −1.63, −0.92 and −0.91). For a shift and a field along c they are +2.65, +2.23, −0.99, −1.18, −1.42 and −1.28.", "The static permittivity is too unsure to count as a result. It rests on a soft polar vibration, at about 46 cm⁻¹, which may need a finer k-mesh than this calculation has. As calculated, the static permittivity would be 8.24 along a, 17.3 along b and 8.27 along c, with a mean of 11.3. The polar vibrations' mean frequency, weighted by what each adds and taken over inverse squares, is only roughly 65 cm⁻¹.", "Optical vibrations at Γ, without the longitudinal shift, run from 46 to 473 cm⁻¹, and number 33. The lowest one's kinetic energy is 58% Ba and 32% F, and the highest one's 96% F. With the field that a long polar wave brings, the highest frequency in any direction is 490 cm⁻¹, and that vibration's kinetic energy is 83% F and 17% Ni."], "on_the_method": {"caveats": ["This tool's values are printed only as calculated, and are too unsure to count as results. It has a soft vibration that may be polar, which may need a finer k-mesh than is used for a cell of this size.", "The static permittivity is too unsure to count as a result. It rests on a soft polar vibration, at about 46 cm⁻¹, which may need a finer k-mesh than this calculation has."]}}, "run_times": {"this_calculation": ["Our DFT code, B3LYP DFPT Γ-point phonons with their ground state (24 atoms, 12 k-points, spin-polarised): 2.5 h on 32 vCPUs (AMD EPYC).", "Our DFT code, B3LYP single point (24 atoms, 8 k-points, spin-polarised): 30 s on 16 vCPUs (AMD EPYC).", "Our DFT code, B3LYP DFPT permittivity and Born charges with their ground state (24 atoms, 8 k-points, spin-polarised): 7.7 min on 32 vCPUs (AMD EPYC).", "Together these used 84 vCPU-hours."]}}